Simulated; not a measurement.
{"formula": "Zr4AlGe", "space_group": "I422", "property": "orbital make-up of the electronic states", "method": {"name": "r²SCAN, with Löwdin's projections of the states", "program": "our DFT code", "known_error": "In our tests on 61 crystals, our DFT code and VASP agreed within 0.05 eV on a centre and 1 point on a share nine times in ten, but another choice of orbitals often changes a share by 10 to 60% of itself, and typically moves a centre by 0.1 eV, or by 0.3 for an early metal's d and 0.7 for a metal's p."}, "notes": ["Our DFT code projects the states on free atoms' orbitals, made orthogonal by Löwdin's method, and our own script averages over energy, so counts and shares are approximate.", "A shell's centre is the mean energy of the middle 80% of its filled states, over all its element's atoms, and its marks are the means around their 10% and 90% points. Its count includes its share of the bonds, so a formally empty shell has one too.", "Energies are from the Fermi level, and states are counted down to −17 eV. A shell may have gaps between its marks, so its centre is a mean and needn't be a level. Weight in a distant band can pull a mark far out, and the centre too.", "Densities of states are of both spins, and are converged to about 5%, except beside narrow peaks and in dips. Those at the Fermi level are averaged over about 0.1 eV, so beside a steep edge they take in its tail.", "The rest of the states lies in shells that aren't named, such as most elements' outer s, or in no orbital, as between the atoms. Most metals' empty p shells aren't projected on, so their neighbours' counts and shares take in part of that weight."], "structure": {"cell": {"a": 6.74, "c": 5.404}, "sites": [["Zr", "8j", 0.1538, 0.6538, 0.25], ["Al", "2a", 0, 0, 0], ["Ge", "2b", 0, 0, 0.5]], "relaxed_in": "r²SCAN", "starting_structure": "a calculated one, made by putting other elements into a structure from the Materials Project or the Crystallography Open Database and relaxing it with the learned potential PET-OMat"}, "values": {"filled_shells": {"Zr 4d": {"electrons_per_atom": 3.1, "centre_eV": -1.18, "lower_mark_eV": -3.6, "upper_mark_eV": -0.3}, "Al 3p": {"electrons_per_atom": 2.3, "centre_eV": -2.05, "lower_mark_eV": -6.3, "upper_mark_eV": -0.4}, "Ge 4s": {"electrons_per_atom": 1.3, "centre_eV": -8.81, "lower_mark_eV": -9.5, "upper_mark_eV": -4.3}, "Ge 4p": {"electrons_per_atom": 3.1, "centre_eV": -2.7, "lower_mark_eV": -5.2, "upper_mark_eV": -1.0}}, "states_at_the_fermi_level_per_eV_per_atom": 0.75, "mean_states_per_eV_per_atom_in_ranges_from_the_fermi_level": {"−1.5 to 0 eV": 1.25, "−0.3 to 0 eV": 0.74, "0 to 0.3 eV": 0.58, "0 to 1.5 eV": 0.55}, "shares_at_the_fermi_level_percent": {"Zr 4d": 77, "Al 3p": 8, "Ge 4p": 3, "the rest": 11}, "states_at_the_fermi_level_per_eV_per_atom_of_its_element": {"Zr 4d": 0.86, "Al 3p": 0.37, "Ge 4s": 0.008, "Ge 4p": 0.14}}, "ground_state": {"method": "r²SCAN", "program": "our DFT code", "energy_above_hull_meV_per_atom": 3, "magnetic_order": "none"}, "notes_on_the_results": {"notes": ["Within 1.5 eV of the Fermi level the density of states, per eV and atom and averaged over about 0.1 eV, is highest (1.75) at −0.45 eV. It stays above half of that from −1.23 to −0.23 eV. Within 1.5 eV of the Fermi level it is lowest (0.34) at +0.50 eV."]}, "run_times": {"this_property": ["Our DFT code, r²SCAN single point with density of states (6 atoms, 9×9×9 k-mesh, 16×16×16 k-mesh for the density of states): 19 s on 16 vCPUs (AMD EPYC)."]}}